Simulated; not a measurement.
{"formula": "YTiP2", "space_group": "R-3m", "property": "electric field gradients and quadrupole couplings", "method": {"name": "r²SCAN", "program": "dft", "known_error": "In our tests on 74 crystals, none a known magnet or with a U, 83 quadrupole couplings lay typically 10% from the measured ones, but small ones can be far off, and in four salts with nearly degenerate d orbitals Fe's Mössbauer splittings were mostly 1.6 to 3 times too large."}, "notes": ["The gradients are for atoms at rest. Vzz is the tensor's principal value of largest size. A coupling is the size of eQVzz/h, for the isotope's tabulated quadrupole moment Q (Stone, IAEA, INDC(NDS)-0833, 2021).", "The gradients are those of the magnetic state, whose order, uneven filling of the orbitals or slight distortion can give a site a gradient or an asymmetry that the structure's symmetry forbids. Where it makes a site's atoms differ, the largest is given. An NQR line leaves out the hyperfine field of that order, which would split it."], "caution": "Some of these results are doubtful; see the notes after them.", "structure": {"cell": {"a": 3.75, "c": 18.511}, "sites": [["Y", "3a", 0, 0, 0], ["Ti", "3b", 0, 0, 0.5], ["P", "6c", 0, 0, 0.2398]], "relaxed_in": "r²SCAN", "starting_structure": "a calculated one from the Alexandria database"}, "values": {"sites": {"Y": {"Vzz_1e21_V_per_m2": 0.91, "asymmetry": 0.0}, "Ti": {"Vzz_1e21_V_per_m2": -1.2, "asymmetry": 0.0, "Vzz_axis": "along c", "isotope": "49Ti", "quadrupole_coupling_size_MHz": 7.18, "highest_NQR_line_MHz": 1.54}, "P": {"Vzz_1e21_V_per_m2": -0.26, "asymmetry": 0.0}}}, "ground_state": {"method": "r²SCAN", "program": "dft", "energy_above_hull_meV_per_atom": 108, "magnetic_order": "antiferromagnetic", "kind_of_order_is_decided_in_this_method": false}, "notes_on_the_results": {"notes": ["At Y and P, a coarser mesh of k-points may change the gradient by up to a quarter, or by 0.04 × 10²¹ V/m² where it is small.", "The remaining notes are on the crystal's structure and ground state.", "The magnetic order is undecided, since the lowest states are too close to rank with confidence. Only some starts reach its moments, and DFT often gives such a metal moments that the real one lacks, so this one's may not be real."]}, "run_times": {"this_property": ["r²SCAN single point with electric field gradients, 2 runs (8 atoms, spin-polarised): 28 s (1,568 k-points) and 33 s (3,125 k-points) on 16 vCPUs (Intel Xeon)."]}}